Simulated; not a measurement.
{"formula": "MgZn4Se5", "space_group": "P3m1", "property": "relaxed structure and formation energy", "method": {"name": "r²SCAN", "program": "dft", "known_error": "On compounds other than oxides and halides in our tests, it missed measured formation enthalpies by 0.06 eV per atom and volumes by 1.6% on average. Its competing phases and elements may have used one too. Put on one zero, their energies agreed within 0.13 meV per atom in nine of ten, but about one magnetic run in fifty ended in another state."}, "notes": ["A learned potential took the relaxation's first steps, and DFT finished it. No distortion of lower symmetry was looked for, except any that an order of spins or orbitals brings, so the crystal may be unstable against one.", "The hull is built from a list of measured and predicted phases of these elements, in the same method. Most of those were relaxed by a learned potential and then loosely by DFT, which in a few left the potential's cell as it was.", "A label such as Mg1 counts that element's sites, in the structure's order.", "The formation energy is relative to hcp Mg, hcp Zn and trigonal Se.", "Our list of phases has no other structure of this formula, so none was compared.", "The gap in r²SCAN is typically 20 to 30% too narrow, by our tests."], "values": {"formation_energy_eV_per_atom": -0.962, "energy_above_hull_meV_per_atom": 14, "cohesive_energy_eV_per_atom": 2.99, "band_gap_eV": 1.99, "gap_is_direct": true, "least_direct_gap_eV": 1.99, "density_g_per_cm3": 4.82, "volume_Å3_per_atom": 23.44, "magnetic_order": "none", "dimensions_of_bonding": 3, "is_polar": true, "nearest_neighbours_Å": {"Zn–Se": 2.45, "Mg–Se": 2.52}, "neighbours": {"Mg1 and Mg2": "4 Se at 2.52 to 2.58 Å [MgSe₄ tetrahedron]", "Zn1, Zn2, Zn3, Zn4, Zn5, Zn6, Zn7 and Zn8": "4 Se at 2.45 to 2.47 Å [ZnSe₄ tetrahedron]", "Se1 and Se5": "3 Zn at 2.47 Å and 1 Mg at 2.58 Å", "Se2, Se3, Se4, Se8, Se9 and Se10": "4 Zn at 2.46 to 2.47 Å", "Se6 and Se7": "1 Zn at 2.45 Å and 3 Mg at 2.52 Å"}, "lowest_mixture_of_other_formulas": [{"formula": "ZnSe", "space_group": "F-43m", "share_of_atoms": 0.8, "formation_energy_eV_per_atom": -0.851, "structure_is_from": "the Materials Project"}, {"formula": "MgSe", "space_group": "P6_3mc", "share_of_atoms": 0.2, "formation_energy_eV_per_atom": -1.473, "structure_is_from": "the Materials Project"}], "energy_above_that_mixture_meV_per_atom": 14}, "structure": {"cell": {"a": 4.038, "c": 33.209}, "sites": [["Mg", "1a", 0, 0, 0], ["Mg", "1a", 0, 0, 0.2048], ["Zn", "1a", 0, 0, 0.4056], ["Zn", "1a", 0, 0, 0.6024], ["Zn", "1a", 0, 0, 0.7991], ["Zn", "1b", "1/3", "2/3", 0.1023], ["Zn", "1b", "1/3", "2/3", 0.3072], ["Zn", "1b", "1/3", "2/3", 0.504], ["Zn", "1b", "1/3", "2/3", 0.7008], ["Zn", "1b", "1/3", "2/3", 0.8974], ["Se", "1a", 0, 0, 0.1271], ["Se", "1a", 0, 0, 0.3315], ["Se", "1a", 0, 0, 0.5283], ["Se", "1a", 0, 0, 0.7251], ["Se", "1a", 0, 0, 0.9222], ["Se", "1b", "1/3", "2/3", 0.0285], ["Se", "1b", "1/3", "2/3", 0.2334], ["Se", "1b", "1/3", "2/3", 0.4299], ["Se", "1b", "1/3", "2/3", 0.6267], ["Se", "1b", "1/3", "2/3", 0.8234]], "relaxed_in": "r²SCAN", "before_relaxation": {"source": "a calculated one from the Alexandria database", "space_group": "P3m1", "cell": {"a": 4.085, "c": 33.59}, "sites": [["Mg", "1a", 0, 0, 0], ["Mg", "1a", 0, 0, 0.2043], ["Zn", "1a", 0, 0, 0.405], ["Zn", "1a", 0, 0, 0.6022], ["Zn", "1a", 0, 0, 0.7992], ["Zn", "1b", "1/3", "2/3", 0.1019], ["Zn", "1b", "1/3", "2/3", 0.3064], ["Zn", "1b", "1/3", "2/3", 0.5036], ["Zn", "1b", "1/3", "2/3", 0.7007], ["Zn", "1b", "1/3", "2/3", 0.8977], ["Se", "1a", 0, 0, 0.1267], ["Se", "1a", 0, 0, 0.3309], ["Se", "1a", 0, 0, 0.528], ["Se", "1a", 0, 0, 0.725], ["Se", "1a", 0, 0, 0.9224], ["Se", "1b", "1/3", "2/3", 0.0281], ["Se", "1b", "1/3", "2/3", 0.2325], ["Se", "1b", "1/3", "2/3", 0.4294], ["Se", "1b", "1/3", "2/3", 0.6265], ["Se", "1b", "1/3", "2/3", 0.8235]]}}, "notes_on_the_results": {"notes": ["Through its 4 Se, each Mg shares corners with 6 Mg (Mg–Se–Mg 107°) and 6 Zn. Through its 4 Se, each Zn shares corners with 0 to 6 Mg and 6 to 12 Zn (Zn–Se–Zn 109 to 110°).", "The MgSe in the mixture lies 11 meV per atom below a measured form, which is in space group Fm-3m (COD 9008673).", "The relaxed crystal is itself among the listed phases, one from Alexandria.", "No moments survive from a start with parallel spins.", "The band gap is direct, at Γ."]}, "run_times": {"relaxation_and_ground_state": ["The learned potential PET-MAD, first guess at the structure, which DFT may not use (20 atoms): 12 s on 4 vCPUs (Intel Xeon).", "r²SCAN single point, 2 runs (20 atoms): 22 s (36 k-points, spin-polarised) and 44 s (144 k-points) on 4 vCPUs (AMD EPYC).", "r²SCAN relaxation (20 atoms, 36 k-points, 4 steps): 33 s on 4 vCPUs (Intel Xeon 6975P-C).", "r²SCAN single point with band energies, 2 runs (20 atoms, 36 k-points): 29 s (bands at 6 k-points) and 44 s (bands at 26 k-points) on 4 vCPUs (Intel Xeon 6975P-C).", "Together these used 12 vCPU-minutes."]}}